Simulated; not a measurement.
{"step": "CH3CNCH2* → CH3CNCH* + H*", "face": "CoSi₂(110)", "about": "Part of a network of reactions for the thermal atomic layer deposition of CoSi2 on itself. The slab was cut from the crystal at rev-vdW-DF2's lattice (a = 5.349 Å), and is 7.6 Å thick, with its lowest 60% of atoms held and Co and Si outermost. In rev-vdW-DF2 its surface energy is 16% above that of the lowest face that was tried, (111), at chemical potentials midway between those of the film's equilibria with its two neighbouring solids. In rev-vdW-DF2's tests of this slab with Cl, CO and an adatom, a finer k-mesh than the energies' moved an energy of adsorption by up to 0.03 eV (1.8%), a wider cell (where the site was the same) by 0.02 eV (1.3%), and more held layers by 0.03 eV (1.8%), where the percentages are of those energies' mean size.", "method": "Plane-wave PAW DFT in our DFT code. rev-vdW-DF2 made the structures and vibrations, from starts that learned potentials proposed, and r²SCAN+rVV10, optB88-vdW and RPBE are single points on those structures. optB88-vdW is close kin to rev-vdW-DF2, so their agreement shows little, and RPBE has no dispersion, so it binds large fragments too weakly. A star marks what is adsorbed. Each fragment is alone in its cell on a clean face, where a film that grows is crowded and rough. Energies are electronic, with no zero-point energy unless they say so. The slab is Co30Si60, with its lowest 54 atoms held, in a cell of 1.21 nm² by 25 Å, with a dipole correction. Its k-mesh is 2×2 shifted for structures and 3×3 shifted for energies, which are extrapolated from a Gaussian smearing of 0.2 eV. Each energy had a search for lower electronic states. rev-vdW-DF2's also tested for a magnet, and the other methods have spin only where it found one. Wavenumbers are with the slab held still, so by the reduced mass the stretch of a bond to one of its atoms is too low, by up to about half where that atom is much the lighter. Reactants and products are each at their lowest found, and apart, from runs that aren't among those timed here. Atoms count as bonded within 1.22 times the sum of their covalent radii plus 0.1 Å, and hollows of different stacking aren't told apart.", "search": "The learned potential PET-MAD began 18 scans and 40 guesses with the bonds half made, and refined the lowest, which it also tried at 24 other places. Another learned potential climbed from 32 copies of the lowest tops. DFT tried 2 of the lowest paths, and a lower one may exist. Moves between sites and conformers are taken to be faster than the step. One calculator jumped between all these structures, which is the likely cause of any warning on its trajectory's energy.", "known_errors": ["Against 15 barriers of small molecules on Ru, Rh, Ir and NiAl, derived from measurements (three are those of functionals that match molecular beams, one of them RPBE), the mean absolute error was 0.41 eV (46% of the mean size) in rev-vdW-DF2, 0.50 (55%) in r²SCAN+rVV10, 0.35 (39%) in optB88-vdW and 0.16 (18%) in RPBE. On average rev-vdW-DF2 put the 7 from the gas 0.56 eV (77%) too low, the 5 splittings on the surface 0.29 eV (31%) too low and the 3 recombinations 0.28 eV (22%) too high. In rev-vdW-DF2, 29 differences between them of over 0.2 eV (0.87 on average) were 58% off, and 86% had the right sign. So rev-vdW-DF2 missed our pass mark (0.2 eV and 25%, with differences under 50% off and 85% right in sign). RPBE met it. Trends between faces are barely tested. No measured case had a halogen, a precursor or a large ligand, or was on Mo or a silicide.", "A random 162 steps were searched again on PET-MAD alone, about three times as hard and from another seed. In rev-vdW-DF2 its top was over 0.1 eV lower (about 14% of a typical barrier) in 24, and that much higher in 11. Only 10 of the lower ones were converged saddles that lead to the products, and those were at most 0.5 eV lower.", "As a test of the program alone, VASP made r²SCAN+rVV10 single points on the same structures for 1099 steps of smaller fragments without spin. Its barriers differed from our DFT code's by a mean 0.004 eV (0.6% of their mean size), and by at most 0.03."], "outcome": "The top is a saddle that was converged on DFT's forces, with a negative curvature along its mode. DFT relaxations from its two sides gave the structures before and after it. Those could stop at 0.05 eV/Å, so either may be a shelf and no true minimum.", "top_above_the_reactants_eV": {"rev-vdW-DF2": 0.89, "r²SCAN+rVV10": 0.89, "optB88-vdW": 1.0, "RPBE": 1.08, "range": "0.19 eV, 20% of their mean size (0.11 eV without RPBE)"}, "reaction_energy_eV": {"rev-vdW-DF2": 0.36, "r²SCAN+rVV10": 0.16, "optB88-vdW": 0.43, "RPBE": 0.4, "range": "0.27 eV, 80% of their mean size (0.27 eV without RPBE)", "signs": "agree"}, "rates": {"about": "By transition-state theory, at kT/h over the highest in free energy of the top and the two sides, with no tunnelling, diffusion or count of equivalent paths. Where two fragments meet, a constant is per site, and is to be multiplied by both coverages. The adsorbate's atoms vibrate harmonically on a rigid slab, with imaginary modes and those under 50 cm⁻¹ raised to that, which understates the entropy of what is loosely bound.", "°C": [200, 300, 400], "forward": {"rev-vdW-DF2_zero_point_change_to_the_top_eV": -0.16, "rev-vdW-DF2_prefactor_over_the_top_at_300_°C_per_s": "6.5e+12", "log10_rate_constant_per_s": {"rev-vdW-DF2": [5.0, 6.4, 7.4], "r²SCAN+rVV10": [5.0, 6.5, 7.5], "optB88-vdW": [3.9, 5.5, 6.6], "RPBE": [3.0, 4.8, 6.0], "range": [2.0, 1.7, 1.5], "range_without_RPBE": [1.1, 1.0, 0.9]}}, "backward": {"rev-vdW-DF2_zero_point_change_to_the_top_eV": -0.05, "rev-vdW-DF2_prefactor_over_the_top_at_300_°C_per_s": "1.4e+13", "log10_rate_constant_per_s": {"rev-vdW-DF2": [7.9, 8.9, 9.6], "r²SCAN+rVV10": [5.9, 7.2, 8.1], "optB88-vdW": [7.6, 8.6, 9.3], "RPBE": [6.3, 7.6, 8.4], "range": [2.0, 1.7, 1.5], "range_without_RPBE": [2.0, 1.7, 1.5]}}}, "in_rev-vdW-DF2": {"apart": {"CH3CNCH2*": "C to 1 Si; N to 1 Si; C to 1 Co", "CH3CNCH*": "C to 1 Co and 1 Si (×2); N to 1 Co", "H*": "H to 1 Co and 1 Si"}, "along_the_path": {"before": {"eV_against_the_top_on_the_structures_mesh": -0.42, "parting_C1–H2_Å": 1.15, "bonded": "C to 1 Co and 1 Si; N to 1 Si; C to 1 Si"}, "top": {"eV_against_the_top_on_the_structures_mesh": 0.0, "parting_C1–H2_Å": 1.71, "bonded": "C to 1 Co and 1 Si; H to 1 Co; N to 1 Si; C to 1 Si"}, "after": {"eV_against_the_top_on_the_structures_mesh": -0.32, "parting_C1–H2_Å": 2.8, "bonded": "C to 1 Co and 1 Si; H to 1 Co and 1 Si; N to 1 Si; C to 1 Si"}}, "at_the_top": {"bonds_to_the_slab_Å": {"C1–Si(s)": [1.97], "C1–Co(s)": [2.04], "H2–Co(s)": [1.51], "N4–Si(s)": [1.84], "C5–Si(s)": [1.88]}, "own_bonds_Å": {"C1–H3": 1.1, "C1–N4": 1.43, "N4–C5": 1.36, "C5–C6": 1.5, "C6–H7": 1.1, "C6–H8": 1.11, "C6–H9": 1.1}, "bader_charge_e": -1.88, "bader_charges_e": {"C1": -0.34, "H2": -0.07, "H3": 0.05, "N4": -1.41, "C5": -0.22, "C6": 0.02, "H7": 0.02, "H8": 0.03, "H9": 0.02}, "work_function_eV": {"clean": 5.09, "with_it": 4.54}, "d_band_centre_of_the_bonded_atoms_when_clean_eV": -1.17, "largest_move_of_a_slab_atom_Å": 0.25, "wavenumbers_cm-1": "724i 98 156 192 235 327 368 377 436 489 559 702 854 901 967 1031 1120 1193 1286 1342 1412 1421 1909 2903 2967 2979 3018", "structure_Å": "C1 0.00 0.00 1.39; H2 -1.29 -1.10 1.57; H3 -0.15 0.31 2.43; N4 1.17 -0.79 1.12; C5 2.48 -0.59 1.42; C6 2.90 -0.01 2.73; H7 2.34 0.91 2.97; H8 2.68 -0.74 3.53; H9 3.97 0.22 2.75; Co(s) -1.31 -0.85 0.08; Si(s) -0.44 1.39 0.06; Si(s) 0.74 -2.09 -0.10; Si(s) 3.50 -1.28 -0.01"}}, "run_times": ["a search for a fragment's poses with the learned potential PET-MAD (99 atoms): 678 s on 16 vCPUs (AMD EPYC).", "a search for a step's saddles with the learned potential PET-MAD (99 atoms): 665 s on 16 vCPUs (AMD EPYC).", "rev-vdW-DF2 search for a saddle and its ends in our DFT code, with the learned potential PET-MAD choosing the steps (99 atoms): 1,154 s on 16 vCPUs (Intel Xeon).", "rev-vdW-DF2 relaxation of a slab in our DFT code (90 atoms): 25 s on 16 vCPUs (AMD EPYC).", "rev-vdW-DF2 single point on a slab in our DFT code, with a search for lower electronic states, 3 runs (90 to 99 atoms): 59 to 470 s each on 16 vCPUs (AMD EPYC, Intel Xeon).", "r²SCAN+rVV10 single point on a slab in our DFT code, with a search for lower electronic states, 2 runs (90 to 99 atoms): 132 to 267 s each on 16 vCPUs (AMD EPYC, Intel Xeon).", "optB88-vdW single point on a slab in our DFT code, with a search for lower electronic states, 2 runs (90 to 99 atoms): 61 to 154 s each on 16 vCPUs (AMD EPYC, Intel Xeon).", "RPBE single point on a slab in our DFT code, with a search for lower electronic states, 2 runs (90 to 99 atoms): 38 to 44 s each on 16 vCPUs (AMD EPYC).", "searches for saddles and their ends with a learned potential, and not DFT (99 atoms): 20 s on one shared H100.", "rev-vdW-DF2 force constants of an adsorbate by finite differences in our DFT code, 2 runs (99 atoms): 354 to 676 s each on 16 vCPUs (AMD EPYC, Intel Xeon)."]}